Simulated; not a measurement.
{"formula": "Y6Mg23Ru", "space_group": "Fm-3m", "property": "electric field gradients and quadrupole couplings", "method": {"name": "r²SCAN", "program": "dft", "known_error": "In our tests on 74 crystals, 83 quadrupole couplings of various elements lay typically 10% from the measured ones, and within 25% four times in five, though small ones can be far off."}, "caution": "Some of these results are doubtful; see the notes after them.", "structure": {"cell": {"a": 14.297}, "sites": [["Y", "24e", 0.3078, 0, 0], ["Mg", "4a", 0, 0, 0], ["Mg", "24d", 0, 0.25, 0.25], ["Mg", "32f", 0.1203, 0.1203, 0.1203], ["Mg", "32f", 0.33, 0.33, 0.33], ["Ru", "4b", 0.5, 0.5, 0.5]], "relaxed_in": "r²SCAN", "starting_structure": "a guess, made by putting other elements into another crystal's structure, and relaxing or resizing it with learned potentials"}, "values": {"sites": null}, "ground_state": {"method": "r²SCAN", "program": "dft", "energy_above_hull_meV_per_atom": 0, "magnetic_order": "none"}, "notes_on_the_results": {"notes": ["The gradients are for atoms at rest. Vzz is the tensor's principal value of largest size, in 10²¹ V/m², and η its asymmetry. C_Q is the size of eQVzz/h, for ²⁵Mg, which has spin 5/2 and Q = +199 mb (Stone, IAEA, INDC(NDS)-0833, 2021). A site's number counts its element's sites in the structure's order. None is given as a value, since a gradient at Mg didn't settle.", "Mg1 has no gradient.", "At Mg2, Vzz = −0.44 along ⟨110⟩ and η = 0.67, so ²⁵Mg has C_Q = 2.11 MHz and its highest NQR line at 0.589 MHz. A coarser mesh of k-points changes it by 10%.", "At Mg3, Vzz = −0.078 along ⟨111⟩ (towards a neighbouring Mg) and η = 0, so ²⁵Mg has C_Q = 0.374 MHz and its highest NQR line at 0.112 MHz. A coarser mesh of k-points changes it by 12%.", "The gradient at Mg4 didn't settle, since its Vzz of about +0.31 changes by 0.08 on a coarser mesh of k-points.", "Vzz at other sites: Y −0.43, Ru 0 by symmetry.", "At another element's site that isn't called unsure, a coarser mesh of k-points may change the gradient by up to a quarter, or by 0.04 × 10²¹ V/m² where it is small."]}, "run_times": {"this_property": ["r²SCAN single point with electric field gradients (30 atoms, 5×5×5 k-mesh): 6 s on 16 vCPUs (AMD EPYC).", "r²SCAN single point with electric field gradients (30 atoms, 4×4×4 k-mesh): 13 s on 4 vCPUs (AMD EPYC).", "Together these used 2.5 vCPU-minutes."]}}